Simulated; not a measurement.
{"formula": "RbAg2IBr2", "space_group": "P2_1/m", "property": "band gap under pressure", "method": {"name": "r²SCAN+rVV10, from cells of slightly less and more volume with the shape and atoms relaxed, at 0 K", "program": "dft", "known_error": "In our tests of r²SCAN on nine mostly stiff crystals without moments, the gap's dE/d ln V was on average 1.0 eV from the measured one and its dE/dP 7 meV per GPa, though a soft crystal's error per GPa can be many times that."}, "notes": ["The slopes leave out spin–orbit coupling, which can change them.", "The remaining notes are on the crystal's structure and ground state.", "r²SCAN+rVV10 puts Cu's and Ag's filled d levels too high, so such a compound's gap is typically 1 to 2 eV too narrow, and can close.", "With spin–orbit coupling a gap in r²SCAN+rVV10 is usually too narrow, so it needn't be nearer the real one than the gap without."], "caution": "Some of these results are doubtful; see the notes after them.", "values": {"gap_slope_with_pressure_meV_per_GPa": -56.0, "gap_slope_with_log_volume_eV": 0.76, "least_direct_gap_slope_with_log_volume_eV": 0.76, "hydrostatic_bulk_modulus_GPa": 13.6}, "structure": {"cell": {"a": 8.016, "b": 5.792, "c": 8.767, "beta": 109.36}, "sites": [["Rb", "2e", 0.1653, 0.25, 0.3486], ["Ag", "4f", 0.3916, 0.0005, 0.8326], ["I", "2e", 0.724, 0.25, 0.9267], ["Br", "2e", 0.0883, 0.25, 0.7102], ["Br", "2e", 0.612, 0.25, 0.4268]], "relaxed_in": "r²SCAN+rVV10", "starting_structure": "a calculated one from the Alexandria database"}, "ground_state": {"method": "r²SCAN+rVV10", "program": "dft", "energy_above_hull_meV_per_atom": 14, "band_gap_eV": 2.35, "band_gap_with_spin_orbit_eV": 2.23, "magnetic_order": "none"}, "notes_on_the_results": {"notes": ["With 2% less and more volume (steps of 0.02 in ln V), and the shape and atoms relaxed, the pressure changes by +0.30 and −0.25 GPa, which is a bulk modulus of 13.6 GPa. Each 1% of volume changes a by 0.36%, b by 0.09% and c by 0.56%, and the angles too.", "The r²SCAN+rVV10 gap changes by −15 meV when squeezed and by +15 meV when stretched, so dE/d ln V is 0.76 eV and dE/dP is −56.0 meV per GPa.", "The gap stays direct, so the least direct gap has nearly the same slope.", "A slope of under 1 eV in the volume is within the method's error, so even its sign is unsure.", "The remaining notes are on the crystal's structure and ground state.", "The crystal's relaxation moved far from the starting structure."]}, "run_times": {"this_property": ["r²SCAN+rVV10 relaxation in a fixed cell, 9 runs (12 atoms, 120 k-points): from 11 s (1 step) to 37 s (4 steps) on 16 vCPUs, summing to 3.2 min.", "r²SCAN+rVV10 single point with band energies, 3 runs (12 atoms, 24 k-points, bands at 36 k-points): 10 to 16 s each on 16 vCPUs (Intel Xeon), summing to 38 s.", "Together these used 62 vCPU-minutes."]}}